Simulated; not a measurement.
{"formula": "Ca3Ni2Si4O14", "space_group": "C2/c", "property": "relaxed structure and formation energy", "method": {"name": "r²SCAN+U (U = 2.4 eV on Ni)", "program": "dft", "known_error": "On oxides and halides with a U in our tests, it missed measured formation enthalpies by 0.03 eV per atom and volumes by 1% on average. Its competing phases and elements may have used any of our builds. Put on one zero, their energies agreed within 0.13 meV per atom in nine of ten, but about one magnetic run in fifty ended in another state."}, "notes": ["A learned potential took the relaxation's first steps, and DFT finished it. No distortion of lower symmetry was looked for, except any that an order of spins or orbitals brings, so the crystal may be unstable against one.", "The hull is built from a list of measured and predicted phases of these elements, in the same method. Most of those were relaxed by a learned potential and then loosely by DFT, which in a few left the potential's cell as it was.", "The energies of the metals with a U, and of O₂, F₂ and Cl₂, each have a shift that is fitted to measured formation enthalpies.", "A label such as Ca1 counts that element's sites, in the structure's order.", "The formation energy is relative to fcc Ca, Ni's fitted energy, diamond Si and O₂'s fitted energy.", "In our tests on oxides, the gap in r²SCAN with a U missed measured ones by 0.5 eV on average, and was about as often too wide as too narrow.", "r²SCAN+U can choose the wrong magnetic order, or give one to a crystal that really has none."], "caution": "Some of these results are doubtful; see the notes after them.", "values": {"formation_energy_eV_per_atom": -2.791, "energy_above_hull_meV_per_atom": 34, "band_gap_eV": 1.2, "gap_is_direct": false, "least_direct_gap_eV": 1.25, "density_g_per_cm3": 3.63, "volume_Å3_per_atom": 11.41, "magnetic_order": "ferromagnetic", "kind_of_order_is_decided_in_this_method": false, "net_moment_μB_per_formula_unit": 2.0, "dimensions_of_bonding": 3, "is_polar": false, "nearest_neighbours_Å": {"Si–O": 1.6, "Ni–O": 1.83, "Ca–O": 2.27}, "neighbours": {"Ca1": "6 O (2 at 2.34, 2 at 2.35 and 2 at 2.74 Å) [2 more O at 3.07 Å]", "Ca2": "8 O at 2.27 to 2.72 Å", "Ni1": "6 O (2 at 1.83, 2 at 2.01 and 2 at 2.05 Å) [NiO₆ octahedron, uneven bonds, angles 84 to 96°]", "Ni2": "6 O (2 at 1.84, 2 at 1.91 and 2 at 2.19 Å) [NiO₆ octahedron, uneven bonds, angles 81 to 105°]", "Si1 and Si2": "4 O at 1.60 to 1.67 Å [SiO₄ tetrahedron, angles 101 to 119°]", "O1": "1 Si at 1.60 Å, 1 Ni at 1.91 Å (Si–O–Ni 112°) and 1 Ca at 2.35 Å", "O2": "2 Ni at 1.83 and 1.84 Å (106° apart) and 1 Ca at 2.27 Å", "O3": "1 Si at 1.62 Å, 1 Ni at 2.01 Å (Si–O–Ni 113°) and 2 Ca at 2.34 and 2.51 Å", "O4": "1 Si at 1.60 Å, 2 Ni at 2.05 and 2.19 Å and 1 Ca at 2.47 Å", "O5": "2 Si at 1.65 and 1.67 Å (125° apart) and 1 Ca at 2.64 Å", "O6": "1 Si at 1.60 Å and 3 Ca (1 at 2.34, 1 at 2.44 and 1 at 2.74 Å)", "O7": "2 Si at 1.66 and 1.67 Å (127° apart) and 2 Ca at 2.70 and 2.72 Å"}, "shortest_distances_of_other_pairs_Å": {"Ni–Si": 2.91, "Ni–Ni": 2.94, "Si–Si": 2.94, "Ca–Si": 3.26, "Ca–Ni": 3.32, "Ca–Ca": 3.65}, "lowest_mixture_of_other_formulas": [{"formula": "CaSiO3", "space_group": "P-1", "share_of_atoms": 0.435, "formation_energy_eV_per_atom": -3.365, "structure_is_from": "the Materials Project"}, {"formula": "CaNiSi2O6", "space_group": "C2/c", "share_of_atoms": 0.435, "formation_energy_eV_per_atom": -2.882, "structure_is_from": "the Materials Project"}, {"formula": "Ni7O8", "space_group": "Fm-3m", "share_of_atoms": 0.093, "formation_energy_eV_per_atom": -1.166, "structure_is_from": "our own calculations"}, {"formula": "O2", "share_of_atoms": 0.037}], "energy_above_that_mixture_meV_per_atom": 34}, "structure": {"cell": {"a": 16.836, "b": 7.502, "c": 9.923, "beta": 123.09}, "sites": [["Ca", "4e", 0, 0.3373, 0.25], ["Ca", "8f", 0.1982, 0.027, 0.4589], ["Ni", "4a", 0, 0, 0], ["Ni", "4e", 0, 0.7907, 0.25], ["Si", "8f", 0.1259, 0.3263, 0.6513], ["Si", "8f", 0.1735, 0.2966, 0.1527], ["O", "8f", 0.0546, 0.3992, 0.6977], ["O", "8f", 0.0644, 0.0339, 0.7173], ["O", "8f", 0.0833, 0.1924, 0.4993], ["O", "8f", 0.0992, 0.1682, 0.0094], ["O", "8f", 0.1634, 0.5045, 0.0911], ["O", "8f", 0.1803, 0.2907, 0.3196], ["O", "8f", 0.2231, 0.2598, 0.8214]], "relaxed_in": "r²SCAN+U (U = 2.4 eV on Ni)", "before_relaxation": {"source": "a calculated one from the Materials Project", "space_group": "C2/c", "cell": {"a": 16.905, "b": 7.598, "c": 10.043, "beta": 123.06}, "sites": [["Ca", "4e", 0, 0.3431, 0.25], ["Ca", "8f", 0.1955, 0.0306, 0.4581], ["Ni", "4a", 0, 0, 0], ["Ni", "4e", 0, 0.7862, 0.25], ["Si", "8f", 0.1251, 0.3343, 0.6475], ["Si", "8f", 0.1751, 0.2895, 0.1563], ["O", "8f", 0.0514, 0.4019, 0.6907], ["O", "8f", 0.0642, 0.0399, 0.7159], ["O", "8f", 0.0841, 0.2016, 0.4969], ["O", "8f", 0.1008, 0.1589, 0.0158], ["O", "8f", 0.1638, 0.4949, 0.0913], ["O", "8f", 0.181, 0.2886, 0.3214], ["O", "8f", 0.222, 0.2698, 0.8186]]}}, "notes_on_the_results": {"notes": ["Through its 6 O, Ca1 shares edges with 2 Ca and 1 Ni, and corners with 2 Ca (Ca–O–Ca 115°), 2 Ni and 6 Si. Through its 8 O, Ca2 shares edges with 3 Ca, 2 Ni and 2 Si, and corners with 1 Ca, 1 Ni and 6 Si. Through its 6 O, Ni1 shares edges with 2 Ca and 2 Ni, and corners with 4 Ca and 4 Si. Through its 6 O, Ni2 shares edges with 3 Ca and 2 Ni, and corners with 4 Si. Through its 4 O, Si1 shares corners with 6 Ca, 2 Ni and 2 Si (Si–O–Si 125 to 127°). Through its 4 O, Si2 shares edges with 2 Ca, and corners with 3 Ca, 2 Ni and 2 Si (Si–O–Si 125 to 127°).", "No other structure of this formula was found to lie lower.", "The magnetic order is undecided, since the lowest states are too close to rank with confidence.", "Occupations of the d shells' natural orbitals, out of 1 for each spin, with U = 2.4 eV on Ni: Ni1, majority 1.00 × 3, 0.99, 0.60 and minority 1.00 × 2, 0.99, 0.36, 0.18; Ni2, majority 1.00, 0.99 × 3, 0.62 and minority 1.00 × 3, 0.37, 0.17.", "The electrons with a U may settle in several states, and this is the lowest that a search found in this cell.", "The band gap runs from the top of the valence bands at the zone-boundary point k = (0.5, 0.5, 0) in the minority spin to the bottom of the conduction bands at Γ in the other. The least direct gap within one spin lies at the zone-boundary point k = (0.5, 0.5, 0). Here k is in the reciprocal axes of the conventional cell."]}, "run_times": {"relaxation_and_ground_state": ["The learned potential PET-OMat, first guess at the structure, which DFT may not use (46 atoms): 18 s on 4 vCPUs (AMD EPYC).", "r²SCAN+U single point, 22 runs (spin-polarised): from 12 s (46 atoms, 16 k-points, light settings) to 2.3 min (92 atoms, 64 k-points) on 16 vCPUs (AMD EPYC), summing to 13 min.", "r²SCAN+U single point (46 atoms, 16 k-points, light settings): 17 s on 4 vCPUs (AMD EPYC).", "r²SCAN+U search for the lowest filling of the orbitals, 2 runs (46 atoms, 9 k-points, spin-polarised, light settings): 49 s to 1.8 min each on 4 vCPUs (AMD EPYC).", "r²SCAN+U search for the lowest filling of the orbitals (46 atoms, 9 k-points, spin-polarised, light settings): 96 s on 16 vCPUs (AMD EPYC).", "r²SCAN+U relaxation (46 atoms, 24 k-points, spin-polarised, 6 steps): 42 s on 16 vCPUs (AMD EPYC).", "r²SCAN+U single point with band energies, 2 runs (46 atoms, 128 k-points, spin-polarised): 77 s (bands at 31 k-points) and 2.2 min (bands at 67 k-points) on 16 vCPUs (AMD EPYC).", "Together these used 5.1 vCPU-hours."]}}